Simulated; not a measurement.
{"formula": "SrZrO3", "space_group": "Cmcm", "property": "spin–orbit splittings at the band edges", "method": {"name": "r²SCAN with spin–orbit coupling", "program": "dft", "known_error": "In our tests on 11 semiconductors with no atom heavier than tellurium, r²SCAN's split-off energies were typically 5% under the measured ones (in Carrier and Wei, arXiv:cond-mat/0403409), while its gaps are usually too narrow, and its spin splittings have had only one test against measurement (Sakano et al., arXiv:1205.3005)."}, "notes": ["The bands, and so the gap, were made self-consistent with spin–orbit coupling, with no atom moved.", "The crystal has an inversion, which with time reversal keeps every level twofold, so no band's spins are split.", "Coordinates of k are in the reciprocal axes of the conventional cell.", "The remaining notes are on the crystal's structure and ground state.", "A real form can lie above another if it is made at high pressure or temperature. DFT can also misrank two forms, as r²SCAN puts rutile above anatase, and hcp Co above bcc.", "The gap in r²SCAN is typically 20 to 30% too narrow, by our tests."], "structure": {"cell": {"a": 8.176, "b": 8.267, "c": 8.24}, "sites": [["Sr", "4c", 0, 0.0062, 0.25], ["Sr", "4c", 0, 0.5115, 0.25], ["Zr", "8d", 0.25, 0.25, 0], ["O", "8e", 0.2091, 0, 0], ["O", "8f", 0, 0.2879, 0.0446], ["O", "8g", 0.2033, 0.7453, 0.25]], "relaxed_in": "r²SCAN", "starting_structure": "a calculated one from the Materials Project"}, "values": {"r²SCAN_gap_without_the_coupling_eV": 4.1, "r²SCAN_gap_with_the_coupling_eV": 4.09, "valence_top_at": "near k = (0.29, 0, 0)", "conduction_bottom_at": "Γ", "valence_spin_splitting_meV": 0, "valence_spin_splitting_coefficient_α_eV_Å": 0, "conduction_spin_splitting_meV": 0, "conduction_spin_splitting_coefficient_α_eV_Å": 0}, "ground_state": {"method": "r²SCAN", "program": "dft", "energy_above_hull_meV_per_atom": 7, "magnetic_order": "none"}, "notes_on_the_results": {"notes": ["Without the coupling, neither edge is a threefold level that lies clear of the other bands, so no split-off energy is given.", "The remaining notes are on the crystal's structure and ground state.", "The crystal lies 7 meV per atom above another structure of this formula, a measured one (COD 1528398) in space group Pnma."]}, "run_times": {"this_property": ["r²SCAN+SOC single point with band energies (20 atoms, 32 k-points, with a search for the band edges): 11 min on 16 vCPUs (AMD EPYC)."]}}